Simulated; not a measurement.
{"formula": "Y2RuIr3P4", "space_group": "P-4m2", "property": "optical response and colour of a metal", "method": {"name": "r²SCAN", "program": "dft", "known_error": "In our tests on 21 metals, its reflectance near 633 nm missed the measured one by 4 percentage points in the median, but by 19 to 28 in copper, TiN and AuAl₂, and in an earlier test by 38 in VN."}, "notes": ["The spectrum is that of independent particles, without local fields or spin–orbit coupling. The free electrons' damping isn't calculated, but taken as 0.1 eV. The transitions between bands are smeared by 0.1 eV, and their lifetimes, which would smooth peaks and dips, are left out.", "A reflectance is a flat surface's at normal incidence, and the colour is that of its mirror reflection in daylight. They and ε are means over polarisations. The film is free-standing and has that mean ε, and the sunlight is AM1.5G. The sphere is far smaller than the wavelength, and a value for a range is a mean over photon energy.", "The lowest plasmon is taken as the first energy at which ε₁ rises through zero with an ε₂ under 2, or under 5 if that zero is sharp. The strongest peak of energy loss can lie far higher. Over 8 eV ε₁ often grazes zero, so the plasmon can be many eV wide, and another zero could have counted. Its energy hasn't been tested against measurement."], "structure": {"cell": {"a": 4.134, "c": 9.368}, "sites": [["Y", "2g", 0, 0.5, 0.261], ["Ru", "1a", 0, 0, 0], ["Ir", "1b", 0.5, 0.5, 0], ["Ir", "2g", 0, 0.5, 0.6148], ["P", "1c", 0.5, 0.5, 0.5], ["P", "1d", 0, 0, 0.5], ["P", "2g", 0, 0.5, 0.8667]], "relaxed_in": "r²SCAN", "starting_structure": "a calculated one from the Alexandria database"}, "values": {"unscreened_plasma_energy_of_free_electrons_eV": 3.88, "least_unscreened_plasma_energy_over_polarisations_eV": 2.51, "polarisation_of_plasmon_and_onset": "across c", "lowest_plasmon_eV": 20.66, "interband_onset_eV": null, "reflectance_percent": {"450 nm": 43, "550 nm": 41, "633 nm": 44, "650 nm": 45}, "permittivity_at_633_nm": {"ε1": 5.8, "ε2": 15}, "interband_ε2": {"0.5 eV": 28, "0.75 eV": 22, "1 eV": 19, "1.25 eV": 16, "1.5 eV": 16, "2 eV": 15, "3 eV": 14, "5 eV": 9.3}, "colour_CIELAB": {"L*": 71, "a*": 4, "b*": -1, "C*": 4}, "sunlight_absorbed_by_an_opaque_piece_percent": 52, "daylight_through_a_10_nm_film_percent": 32, "width_of_hyperbolic_range_eV": 0.0, "absorption_of_a_small_sphere_in_water_um2_per_um3": {"400 to 700 nm": 13, "700 to 1350 nm": 7.0}, "mean_interband_ε2_from_800_to_2500_nm": 19}, "ground_state": {"method": "r²SCAN", "program": "dft", "energy_above_hull_meV_per_atom": 21, "magnetic_order": "none"}, "notes_on_the_results": {"notes": ["The free electrons' plasma energy is 3.88 eV (4.4 across c and 2.5 along c). The plasmon is given for light polarised across c, where the crystal conducts best. That polarisation's ε₁ first rises through zero at 1.19 eV, but with an ε₂ of 12 that is too damped to count as a plasmon. The lowest zero that is sharp, or has little loss, is the plasmon at 20.66 eV.", "For light polarised across c, the ε₂ of the transitions between bands is already over 1 at 0.3 eV, the lowest energy that is looked at, so no onset is given. A clear window, in which it stays under 1 just above the plasmon, is looked for only where the plasmon lies under 5 eV.", "At 633 nm, depending on the polarisation, it reflects 43% across c and 47% along c, a contrast of 4 points.", "The absorption of a small sphere of it in water has no strong, clear peak between 0.5 and 5 eV, but rises to 46 μm² per μm³ by 5 eV. The sphere's plasmon needs ε₁ near −3.5 and a small ε₂.", "From 0.48 eV to 1.18 eV, ε₁ is negative for one polarisation and positive for another. But to count as hyperbolic it has to be larger in size than ε₂ in both, and no such range is 0.05 eV wide. Within that stretch it comes nearest at 0.64 eV, where ε is −37 + 30i across c and 20 + 27i along c."]}, "run_times": {"this_property": ["r²SCAN single point with independent-particle optics (10 atoms, 384 k-points, 192-point k-mesh for the optics, 135 bands, k·p interpolation between the k-points): 98 s on 4 vCPUs (AMD EPYC)."]}}